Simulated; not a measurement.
{"formula": "ScNbGe", "space_group": "I4/mmm", "property": "altermagnetism and spin splitting", "method": {"name": "r²SCAN", "program": "dft", "known_error": "Its classing of a given order agreed with a second analysis for all 137 antiferromagnets in our tests, so it is as sure as the calculated order and structure."}, "caution": "The crystal's structure or ground state is in some doubt; see the notes after the results.", "values": {"is_altermagnet": false, "largest_spin_moment_within_a_sphere_μB": 0.18}, "structure": {"cell": {"a": 3.886, "c": 14.991}, "sites": [["Sc", "4e", 0, 0, 0.1755], ["Nb", "4c", 0, 0.5, 0], ["Ge", "4e", 0, 0, 0.3653]], "relaxed_in": "r²SCAN", "starting_structure": "a calculated one from the Alexandria database"}, "ground_state": {"method": "r²SCAN", "program": "dft", "energy_above_hull_meV_per_atom": 20, "magnetic_order": "antiferromagnetic"}, "notes_on_the_results": {"notes": ["In the calculated order, spins are parallel out to 3.89 Å, and opposed in all of the Sc–Sc pairs at 5.26 Å and in none at 5.50 Å. The real crystal's pattern can be another.", "It isn't an altermagnet, since a translation takes one spin's atoms to the other's, which makes the two spins' bands the same at every k-point. None of the orders that were searched is one.", "The remaining notes are on the crystal's structure and ground state.", "The crystal lies 20 meV per atom above another structure of this formula, one from OQMD in space group P4/nmm.", "DFT often gives a metal weak moments that the real one lacks, so this one's may not be real."]}}